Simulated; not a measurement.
{"material": "amorphous Ge₃₀As₅Se₆₅", "nominal_atomic_percent": {"As": 5.0, "Ge": 30.0, "Se": 65.0}, "how_its_cells_were_made": "A learned potential (a NEP) cooled 6 melts of about 100 atoms (starting temperature 1200 K) at 0.7 K/ps, under 0.3 GPa, and another, PET-MAD, annealed them. VASP, in r²SCAN+rVV10 without spin, then relaxed each glass's atoms and volume at 0 K. The melts were cooled under a load, which was chosen to bring six trial glasses near their measured densities. So fast a quench leaves more disorder than a real glass has, and the composition may really crystallise or unmix.", "cell": "Number 2 of 6. One cell's values scatter about the glass's.", "atoms_in_the_cell": {"As": 6, "Ge": 30, "Se": 66}, "structure": {"method": "A learned potential's quench, last relaxed in r²SCAN+rVV10 by our DFT code.", "cubic_cell_side_angstrom": 14.568, "positions_angstrom": {"As": [[2.32, 8.11, 0.81], [6.73, 3.95, 8.52], [10.2, 12.13, 6.4], [12.88, 7.01, 6.51], [2.19, 6.46, 11.94], [7.15, 12.88, 9.88]], "Ge": [[9.31, 13.09, 3.38], [2.85, 10.43, 10.83], [11.35, 3.85, 7.97], [7.87, 4.77, 13.24], [6.25, 11.28, 1.55], [0.03, 0.09, 5.62], [6.63, 3.94, 1.88], [13.67, 0.55, 12.57], [14.1, 9.09, 2.49], [12.09, 14.5, 3.14], [6.24, 6.88, 6.26], [0.26, 9.59, 8.69], [2.54, 0.19, 3.89], [10.22, 4.58, 1.4], [5.1, 12.47, 12.77], [12.1, 9.62, 11.13], [12.7, 0.56, 8.67], [10.19, 7.5, 13.42], [1.3, 3.11, 11.35], [4.68, 4.29, 11.35], [4.72, 1.61, 2.4], [2.27, 14.09, 11.16], [5.35, 8.6, 2.76], [9.22, 5.56, 5.36], [4.18, 9.63, 7.38], [1.46, 8.54, 5.28], [13.92, 9.16, 13.9], [7.91, 9.85, 7.22], [12.86, 5.83, 3.32], [9.09, 1.32, 9.12]], "Se": [[4.57, 6.66, 11.56], [9.65, 9.78, 13.63], [0.18, 6.85, 1.88], [1.25, 8.62, 11.01], [8.59, 11.33, 2.01], [2.29, 10.66, 6.49], [12.86, 1.44, 4.77], [13.84, 2.91, 12.54], [12.38, 7.48, 12.34], [1.62, 1.33, 9.77], [4.81, 9.84, 9.68], [1.51, 10.18, 1.68], [4.73, 3.83, 3.24], [11.71, 6.1, 8.49], [10.22, 6.93, 1.14], [12.33, 9.82, 1.15], [9.95, 0.59, 2.39], [2.48, 1.2, 1.74], [12.4, 14.15, 10.81], [13.5, 2.73, 8.19], [7.04, 1.62, 7.96], [6.58, 1.74, 0.95], [4.6, 14.43, 11.55], [13.76, 9.56, 4.77], [11.51, 12.26, 3.96], [6.34, 5.64, 0.27], [3.54, 7.14, 2.64], [9.72, 9.85, 5.71], [12.32, 9.46, 8.81], [5.96, 10.79, 6.31], [1.14, 14.1, 13.24], [3.09, 3.35, 12.88], [7.12, 11.57, 11.92], [13.86, 5.11, 5.43], [8.93, 11.46, 8.73], [13.6, 13.98, 1.37], [5.41, 13.19, 0.43], [7.1, 7.62, 4.13], [12.24, 3.71, 2.13], [10.08, 3.27, 9.95], [4.01, 7.32, 6.83], [10.9, 6.98, 4.25], [3.38, 10.87, 13.08], [9.56, 3.32, 14.07], [0.61, 7.45, 7.51], [10.24, 3.38, 5.98], [7.66, 7.66, 8.07], [8.67, 14.38, 10.93], [13.42, 11.08, 12.33], [8.7, 6.49, 11.86], [4.38, 3.84, 9.04], [0.86, 13.06, 4.03], [1.24, 5.13, 10.12], [4.9, 14.44, 4.03], [13.98, 13.45, 7.54], [1.73, 12.24, 9.76], [6.24, 4.49, 6.21], [9.76, 10.02, 11.3], [12.06, 14.49, 14.18], [8.26, 13.31, 5.49], [10.6, 0.32, 7.58], [8.66, 4.02, 3.18], [4.7, 10.86, 3.25], [6.76, 3.24, 11.8], [1.95, 1.45, 5.81], [6.36, 9.09, 0.63]]}}, "density": {"method": "The volume that VASP's r²SCAN+rVV10 gave after the learned potential's quench.", "known_error": "It was about 4% under the measured density in 32 chalcogenide glasses and films.", "g_per_cm3": 4.21}, "thermal_conductivity": {"method": "Calculated by the harmonic theory of Allen and Feldman, in r²SCAN+rVV10 without spin, by our plane-wave PAW DFT code. That relaxed the cell's atoms again at its volume, to 0.003 eV/Å, and found its force constants by perturbation theory, at 300 eV and Γ. They were interpolated to 4×4×4 wavevectors, with the long-ranged forces of the Born charges. A mode's diffusivity sums its couplings to the others by the heat flux, and we gave that sum's delta function a Gaussian's standard deviation of 0.39 meV, which is four spacings of the lower half of the modes. The modes have Bose–Einstein statistics, and the structure is frozen at every temperature. Anharmonicity, the long free paths of sound waves, any electrons' heat and a film's interfaces are left out.", "known_error": "It usually reads low, and it failed its check on changes. For about 35 chalcogenide glasses and films at room temperature, it gave a median of about 0.75 of the measured value, and 0.6 to 1.15 for eight in ten. Most bulk selenides read about 0.7, as did Ge₂Sb₂Te₅, the best-measured film, while one laboratory's films and two Te-rich glasses mostly read high. It followed the changes among bulk Ge–Ga–Se glasses, but among like tellurides it did worse than assuming none. Other temperatures are unchecked, and many such glasses soften or crystallise below 600 K.", "at_300_k_w_per_m_k": 0.17, "along_x_y_and_z_at_300_k_w_per_m_k": [0.186, 0.151, 0.174], "by_temperature_w_per_m_k": {"100 K": 0.149, "150 K": 0.16, "200 K": 0.166, "250 K": 0.168, "300 K": 0.17, "400 K": 0.172, "500 K": 0.173, "600 K": 0.173}}, "dielectric_response": {"method": "Perturbation theory in r²SCAN+rVV10 by our DFT code, on one shifted k-point, with the ions' part from the harmonic modes at Γ. One soft mode can dominate that part in a cell.", "known_error": "These weren't checked against measurements, and defect levels in a quenched cell's gap can inflate them. In 99 chalcogenide cells the electronic constant was a median 6% above that of a method in VASP, and the static one 9%. In this cell, the program warned that the k-points may be too few for this response.", "electronic_dielectric_constant": 7.17, "static_dielectric_constant": 16.1, "mean_born_charges_e": {"As": 1.91, "Ge": 2.42, "Se": -1.27}}, "run_times": ["r²SCAN+rVV10 relaxation, perturbation theory with a field and Allen–Feldman sums in our DFT code (102 atoms): 1,287 s on 16 vCPUs (AMD EPYC)."]}